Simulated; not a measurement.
{"formula": "SrCu3Sn4O12", "space_group": "Im-3", "property": "surface energy and band edges", "of": {"face": "(2 1 1)", "terminations": ["O, with O at 0.32 Å and SrCuSn2 at 0.43 Å beneath it as cut", "O, with O at 0.43 Å and O at 0.75 Å beneath it as cut"]}, "method": {"name": "r²SCAN on a slab, with HSE06 for the band edges that are marked so", "program": "dft"}, "notes": ["The cut breaks 11.0 Sn–O (2.07 Å), 5.5 Cu–O (1.98 Å) and 5.5 Sr–O (2.73 Å) bonds per nm², for the two new faces together.", "The slab's two sides differ, so its energy and stress are their means, and any pair of numbers is in the order of the terminations.", "The slab is bare and stoichiometric. A learned potential (PET-OMat) chose its cut and starting positions, from which r²SCAN relaxed it, with its middle held.", "The values leave out spin–orbit coupling.", "The remaining notes are on the crystal's structure and ground state.", "r²SCAN can choose the wrong magnetic order, or give one to a crystal that really has none."], "caution": "Some of these results are doubtful; see the notes after them.", "structure": {"cell": {"a": 7.695}, "sites": [["Sr", "2a", 0, 0, 0], ["Cu", "6b", 0, 0.5, 0.5], ["Sn", "8c", 0.25, 0.25, 0.25], ["O", "24g", 0, 0.1726, 0.3097]], "relaxed_in": "r²SCAN", "starting_structure": "a calculated one from the Materials Project", "slab": {"atoms": 120, "thickness_A": 18.8, "surface_cell": {"a": 6.66, "b": 10.88, "gamma": 90.0}}}, "values": {"mean_surface_energy_J_per_m2": null, "ionisation_energy_eV": null, "electron_affinity_eV": null}, "ground_state": {"method": "r²SCAN", "program": "dft", "energy_above_hull_meV_per_atom": 23, "magnetic_order": "ferromagnetic"}, "notes_on_the_results": {"notes": ["The slab, or the cell that it's set against, may not have kept the crystal's state of spins and orbitals, since the slab has under a quarter of that cell's gap. So its figures are unreliable, and none is given as a value.", "The remaining notes are on the crystal's structure and ground state.", "Without a U, the gap in r²SCAN of a compound with moments on an open d shell can be several times too narrow."], "on_the_method": {"known_error": "None applies, since it gives no value."}}, "run_times": {"this_property": ["The learned potential PET-OMat, first guess at the structure, which DFT may not use (20 atoms): 8 s on 4 vCPUs (AMD EPYC).", "The learned potential PET-OMat, screening and relaxations of candidate slabs, 4 runs: from 1.8 min (at most 96 atoms, 1 face) to 7.5 min (at most 200 atoms, 6 faces) on 16 vCPUs (AMD EPYC), summing to 14 min.", "r²SCAN single point, 17 runs (spin-polarised): from 20 s (40 atoms, 9 k-points, cell with vacuum) to 13 min (100 atoms, 64 k-points, cell with vacuum) on 16 vCPUs, summing to 65 min.", "r²SCAN single point, 5 runs (20 atoms, spin-polarised): from 41 s (64 k-points) to 2.1 min (175 k-points) on 4 vCPUs (Intel Xeon), summing to 5.9 min.", "r²SCAN single point, 3 runs (120 atoms, 45 k-points, spin-polarised, cell with vacuum): 22 to 27 min each on 32 vCPUs (Intel Xeon), summing to 74 min.", "r²SCAN relaxation in a fixed cell, 6 runs (spin-polarised, cell with vacuum): from 56 s (60 atoms, 16 k-points, 5 steps) to 21 min (80 atoms, 24 k-points, 6 steps) on 16 vCPUs, summing to 32 min.", "r²SCAN relaxation in a fixed cell (120 atoms, 24 k-points, spin-polarised, cell with vacuum, 20 steps): 59 min on 32 vCPUs (Intel Xeon).", "r²SCAN single point with band energies, 2 runs (spin-polarised, cell with vacuum): 89 s (60 atoms, 25 k-points, bands at 13 k-points) and 12 min (100 atoms, 16 k-points, bands at 16 k-points) on 16 vCPUs.", "r²SCAN single point with band energies (20 atoms, 32 k-points, bands at 1 k-point, spin-polarised): 20 s on 4 vCPUs (Intel Xeon).", "r²SCAN single point with band energies (120 atoms, 45 k-points, bands at 17 k-points, spin-polarised, cell with vacuum): 30 min on 32 vCPUs (Intel Xeon).", "HSE06 single point, 3 runs (spin-polarised): from 32 s (20 atoms, 32 k-points) to 14 min (60 atoms, 9 k-points, cell with vacuum) on 16 vCPUs, summing to 17 min.", "HSE06 single point (80 atoms, 8 k-points, spin-polarised, cell with vacuum): 16 min on 32 vCPUs (Intel Xeon).", "Together these used 134 vCPU-hours.", "These runs were for 5 cuts of its faces together."]}}